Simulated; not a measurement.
{"formula": "Sr3La3Zn2RuO12", "space_group": "Cm", "property": "relaxed structure and formation energy", "method": {"name": "r²SCAN", "program": "dft", "known_error": "On oxides and halides in our tests, it missed measured formation enthalpies by 0.07 eV per atom and volumes by 1% on average. Its competing phases and elements may have used one too. Put on one zero, their energies agreed within 0.13 meV per atom in nine of ten, but about one magnetic run in fifty ended in another state."}, "notes": ["A learned potential took the relaxation's first steps, and DFT finished it. No distortion of lower symmetry was looked for, except any that an order of spins or orbitals brings, so the crystal may be unstable against one.", "The hull is built from a list of measured and predicted phases of these elements, in the same method. Most of those were relaxed by a learned potential and then loosely by DFT, which in a few left the potential's cell as it was.", "In our tests the cohesive energies of 22 transition metals missed by 0.4 eV per atom on average, and a compound carries its elements' errors in proportion.", "A label such as Sr1 counts that element's sites, in the structure's order.", "Our list of phases has no other structure of this formula, so none was compared.", "The relaxed crystal is itself among the listed phases, one from the Materials Project.", "Its gap is called direct or indirect in the zone of the magnetic cell, which is twice as large as the crystal's primitive cell and folds its bands.", "The calculation leaves out spin–orbit coupling, which is strong on Ru, and can change or remove the moments, and with them the order and any gap.", "r²SCAN can choose the wrong magnetic order, or give one to a crystal that really has none."], "caution": "Some of these results are doubtful; see the notes after them.", "values": {"formation_energy_eV_per_atom": -2.731, "energy_above_hull_meV_per_atom": 18, "cohesive_energy_eV_per_atom": 5.61, "band_gap_eV": 0.79, "gap_is_direct": false, "least_direct_gap_eV": 0.83, "density_g_per_cm3": 6.28, "volume_Å3_per_atom": 13.89, "magnetic_order": "antiferromagnetic", "kind_of_order_is_decided_in_this_method": true, "net_moment_μB_per_formula_unit": 0.0, "dimensions_of_bonding": 3, "is_polar": true, "nearest_neighbours_Å": {"Ru–O": 1.91, "Zn–O": 1.96, "La–O": 2.26, "Sr–O": 2.41}, "neighbours": {"Sr1, Sr2 and Sr3": "9 O at 2.41 to 3.05 Å", "La1 and La3": "9 O at 2.31 to 3.07 Å", "La2": "9 O (1 at 2.26 and 8 at 2.55 to 2.82 Å)", "Zn1": "6 O (5 at 1.96 to 2.13 and 1 at 2.45 Å) [ZnO₆ octahedron, uneven bonds, angles 83 to 96°]", "Zn2": "6 O at 1.98 to 2.24 Å [ZnO₆ octahedron, uneven bonds, angles 86 to 93°]", "Ru": "6 O (2 at 1.91, 2 at 1.93 and 2 at 2.01 Å) [RuO₆ octahedron]", "O1": "1 Zn at 2.24 Å, 2 Sr at 2.41 and 2.86 Å and 3 La (1 at 2.52 and 2 at 2.80 Å)", "O2": "1 Zn at 2.13 Å, 3 La (1 at 2.33 and 2 at 2.82 Å) and 2 Sr at 2.69 and 2.89 Å", "O3": "1 Ru at 2.01 Å, 3 Sr (1 at 2.49 and 2 at 2.77 Å) and 2 La at 2.77 and 3.07 Å", "O4": "1 Zn at 2.21 Å, 2 La at 2.31 and 2.64 Å and 3 Sr (2 at 2.81 and 1 at 2.87 Å)", "O5": "4 La (1 at 2.26, 1 at 2.53 and 2 at 2.82 Å), 1 Zn at 2.45 Å and 1 Sr at 3.05 Å", "O6": "1 Ru at 2.01 Å, 4 Sr (1 at 2.55, 2 at 2.77 and 1 at 2.98 Å) and 1 La at 2.75 Å", "O7": "1 Ru at 1.93 Å, 1 Zn at 2.00 Å (Ru–O–Zn 169°), 2 Sr at 2.63 and 2.79 Å and 2 La at 2.64 and 2.76 Å", "O8": "1 Ru at 1.91 Å, 1 Zn at 2.00 Å (Ru–O–Zn 180°), 3 Sr (1 at 2.65, 1 at 2.66 and 1 at 2.67 Å) and 1 La at 2.71 Å", "O9": "2 Zn at 1.96 and 1.98 Å (175° apart), 3 La (2 at 2.55 and 1 at 2.61 Å) and 1 Sr at 2.63 Å"}, "shortest_distances_of_other_pairs_Å": {"La–Zn": 3.16, "Sr–Zn": 3.19, "Sr–Ru": 3.3, "La–Ru": 3.36, "Sr–La": 3.53, "La–La": 3.54, "Sr–Sr": 3.65, "Zn–Ru": 3.91, "Zn–Zn": 3.93}, "lowest_mixture_of_other_formulas": [{"formula": "Sr3LaZnRuO8", "space_group": "Amm2", "share_of_atoms": 0.667, "formation_energy_eV_per_atom": -2.575, "structure_is_from": "the Materials Project"}, {"formula": "La2O3", "space_group": "P-3m1", "share_of_atoms": 0.238, "formation_energy_eV_per_atom": -3.683, "structure_is_from": "the Materials Project"}, {"formula": "ZnO", "space_group": "P6_3mc", "share_of_atoms": 0.095, "formation_energy_eV_per_atom": -1.636, "structure_is_from": "the Materials Project"}], "energy_above_that_mixture_meV_per_atom": 18}, "structure": {"cell": {"a": 12.683, "b": 5.532, "c": 10.441, "beta": 127.2}, "sites": [["Sr", "2a", 0, 0, 0], ["Sr", "2a", 0.0498, 0, 0.6666], ["Sr", "2a", 0.3349, 0, 0.6617], ["La", "2a", 0.3743, 0, 0.3084], ["La", "2a", 0.6559, 0, 0.3139], ["La", "2a", 0.7253, 0, 0.0074], ["Zn", "2a", 0.0347, 0, 0.3291], ["Zn", "2a", 0.3624, 0, 0.9933], ["Ru", "2a", 0.6886, 0, 0.6606], ["O", "2a", 0.1939, 0, 0.0086], ["O", "2a", 0.2089, 0, 0.3421], ["O", "2a", 0.5385, 0, 0.6763], ["O", "2a", 0.541, 0, 0.0023], ["O", "2a", 0.8298, 0, 0.3047], ["O", "2a", 0.8376, 0, 0.6429], ["O", "4b", 0.0975, 0.257, 0.4953], ["O", "4b", 0.2731, 0.2547, 0.8226], ["O", "4b", 0.4434, 0.2484, 0.1646]], "relaxed_in": "r²SCAN", "before_relaxation": {"source": "a calculated one from the Materials Project", "space_group": "Cm", "cell": {"a": 12.746, "b": 5.611, "c": 10.53, "beta": 127.03}, "sites": [["Sr", "2a", 0, 0, 0], ["Sr", "2a", 0.0474, 0, 0.6617], ["Sr", "2a", 0.3337, 0, 0.6591], ["La", "2a", 0.3744, 0, 0.3093], ["La", "2a", 0.653, 0, 0.3087], ["La", "2a", 0.7258, 0, 0.0091], ["Zn", "2a", 0.0334, 0, 0.3274], ["Zn", "2a", 0.3558, 0, 0.9919], ["Ru", "2a", 0.6894, 0, 0.66], ["O", "2a", 0.1927, 0, 0.0088], ["O", "2a", 0.2068, 0, 0.3345], ["O", "2a", 0.5326, 0, 0.6659], ["O", "2a", 0.5456, 0, 0.0079], ["O", "2a", 0.8304, 0, 0.3083], ["O", "2a", 0.8427, 0, 0.6488], ["O", "4b", 0.1008, 0.2577, 0.4929], ["O", "4b", 0.2707, 0.2551, 0.8222], ["O", "4b", 0.4403, 0.248, 0.1638]]}}, "notes_on_the_results": {"notes": ["Through its 9 O, Sr1 shares faces with 2 Sr, 3 La, 3 Zn and 1 Ru, edges with 1 Sr and 3 La, and corners with 5 Sr, 3 La and 1 Zn. Through its 9 O, Sr2 shares faces with 1 Sr, 4 La, 2 Zn and 2 Ru, edges with 3 Sr and 1 La, and corners with 4 Sr, 4 La and 1 Ru. Through its 9 O, Sr3 shares faces with 3 Sr, 2 La, 2 Zn and 2 Ru, edges with 2 Sr and 2 La, and corners with 3 Sr, 5 La and 1 Ru. Through its 9 O, La1 shares faces with 2 Sr, 3 La, 3 Zn and 1 Ru, edges with 2 Sr and 2 La, and corners with 5 Sr, 3 La and 1 Zn. Through its 9 O, La2 shares faces with 4 Sr, 1 La, 3 Zn and 1 Ru, edges with 1 Sr and 3 La, and corners with 4 Sr, 4 La and 1 Zn. Through its 9 O, La3 shares faces with 3 Sr, 2 La, 3 Zn and 1 Ru, edges with 3 Sr and 1 La, and corners with 3 Sr, 5 La and 1 Zn. Through its 6 O, Zn1 shares faces with 3 Sr and 5 La, and corners with 2 La, 2 Zn (Zn–O–Zn 175°) and 2 Ru. Through its 6 O, Zn2 shares faces with 4 Sr and 4 La, and corners with 1 Sr, 1 La, 2 Zn (Zn–O–Zn 175°) and 2 Ru. Through its 6 O, Ru shares faces with 5 Sr and 3 La, and corners with 2 Sr and 4 Zn.", "The formation energy is relative to fcc Sr (ferromagnetic in r²SCAN, unlike the real metal; the moments lower that metal by about 8 meV per Sr atom), double hcp La, hcp Zn, hcp Ru and O₂ molecules.", "Without a U, the gap in r²SCAN of a compound with moments on an open d shell can be several times too narrow."]}, "run_times": {"relaxation_and_ground_state": ["The learned potential PET-MAD, first guess at the structure, which DFT may not use (21 atoms): 16 s on 4 vCPUs (AMD EPYC).", "r²SCAN single point, 4 runs (21 atoms): from 30 s (45 k-points, spin-polarised) to 2.6 min (192 k-points, spin-polarised) on 4 vCPUs, summing to 6.3 min.", "r²SCAN single point, 9 runs (spin-polarised): from 17 s (21 atoms, 80 k-points, light settings) to 80 s (42 atoms, 96 k-points) on 16 vCPUs, summing to 5.0 min.", "r²SCAN relaxation (21 atoms, 72 k-points, spin-polarised, 7 steps): 2.6 min on 4 vCPUs (Intel Xeon Platinum 8488C).", "r²SCAN single point with band energies (42 atoms, 96 k-points, bands at 155 k-points, spin-polarised): 11 s on one H100 GPU.", "r²SCAN single point with band energies, 2 runs (42 atoms, 96 k-points, spin-polarised): 1.7 min (bands at 15 k-points) and 2.0 min (bands at 52 k-points) on 16 vCPUs (AMD EPYC).", "Together these used 2.9 vCPU-hours and 11 s of an H100."]}}